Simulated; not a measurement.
{"conductor": "Pt2Si (space group I4/mmm)", "space_group": "I4/mmm (139)", "shape": "a free-standing (112) film", "atoms_in_the_bare_cut's_repeat": "Pt18Si9", "nominal_thickness_nm_at_r²SCAN's_lattice": 1.83, "series": ["The (112) films of Pt2Si (space group I4/mmm)", "Conductors' bare films of about 1.8 nm in thickness"], "about": "The ballistic conductance counts the channels that are open along the current, with the atoms at rest. It's the most that this perfect periodic structure could pass, with ideal contacts, and isn't a resistivity: a real line conducts far less once it's longer than a mean free path, and roughness can scatter its surface's states most.", "method": "Plane-wave PAW DFT in VASP, in r²SCAN, PBEsol, RPBE and PBEsol+SOC, at 450 eV, with the datasets Si and Pt, about 15 Å of vacuum and no dipole correction. The structure is r²SCAN's, and in PBEsol and RPBE it's scaled evenly to that method's own bulk volume, without being relaxed again. PBEsol+SOC adds spin–orbit coupling to PBEsol's converged potential, without further self-consistency. The self-consistent run, which gives the work function, has a Gaussian smearing of 0.06 eV, and k-points that span 60 Å or more. In its fixed potential we took the bands and their slopes at 99 k-points in r²SCAN. Our own script then continued each level linearly across its cell of that mesh, found the chemical potential at 300 K, and averaged the number of open channels over the electrons' energies. The bulk's values are calculated likewise, along the same direction. The nominal thickness is that of a layer that holds the conductor's atoms at the bulk's mean volume for an atom. The excess energy is at 0 K, over as much of the bulk crystal as its atoms make. 1 fΩ m² is 10⁻¹⁵ Ω m², and one quantum is 77.5 µS.", "structure_found_by": "It's a flat cut through the crystal. It keeps r²SCAN's bulk lattice along its plane, in the shortest repeat. PBEsol relaxed all its atoms, both as cut and from a shaken start with no symmetry. The shaken one ended no lower, to within 8 meV, so r²SCAN then relaxed the other. Longer repeats and other packings weren't searched, so it needn't be the lowest form, and a real film might reconstruct or break up. r²SCAN's relaxation has 0.1 eV of smearing, and k-points that span 40 Å or more. With those it also tried a start with parallel moments and one with mixed signs. No moment of 0.1 μB stayed that lowers the cell by 3 meV, so the final runs start with no spin.", "tests": "Our sums gave free electrons' exact conductance within 1% in one, two and three dimensions, but they can miscount at a node or a small gap, usually upwards, unless the mesh there is very fine. Several metals' bulk conductances are within about 1% of those that a second code, our DFT code, gave by another method, and CoSi's and CuAl2's within 3%. A finer mesh moved most tested bulks' by at most about 1%. In seven films, of Cu, Ru, Mo, NiAl, MoP, CoSi and NbAs, a cutoff of 600 eV, 5 Å more vacuum, denser k-points or a finer mesh for the bands moved r²SCAN's conductance by at most 1.1%, its excess energy by 0.4% and its work function by 0.03 eV (0.7%). ", "lab_check": "The conductance hasn't been checked against measurements. The work functions missed our check, on 24 clean faces of ten elements, in films of 1.5 nm or more, against Derry, Kern and Worth's recommended values (as arXiv:1902.07811 quotes them). On average r²SCAN's were 0.28 eV (5.9%) off, PBEsol's 0.20 eV (4.2%) and RPBE's 0.41 eV (8.7%), mostly too low, where our mark was 5%. Their changes between faces were 38 to 43% off, against a mark of 35%, though about 89% had the right sign.", "results": {"r²SCAN": {"ballistic_conductance_along": {"[11-1]": {"in_quanta_of_2e2_over_h_per_nm_of_width": 12.2, "per_area_of_the_cross_section_per_fOhm_m2": 0.514, "the_bulk's_per_fOhm_m2": 0.804, "over_the_bulk's": 0.639, "quanta_with_the_chemical_potential_shifted_by_eV": {"-0.2": 12.0, "-0.1": 12.1, "+0.1": 13.2, "+0.2": 13.2}, "conductivity_over_the_bulk's_if_all_states_had_one_lifetime": 0.433}, "[1-10]": {"in_quanta_of_2e2_over_h_per_nm_of_width": 8.06, "per_area_of_the_cross_section_per_fOhm_m2": 0.341, "the_bulk's_per_fOhm_m2": 0.539, "over_the_bulk's": 0.632, "quanta_with_the_chemical_potential_shifted_by_eV": {"-0.2": 7.87, "-0.1": 7.91, "+0.1": 8.87, "+0.2": 9.25}, "conductivity_over_the_bulk's_if_all_states_had_one_lifetime": 0.39}}, "density_of_states_at_the_chemical_potential_per_eV_and_atom_of_the_conductor": 0.264, "the_bulk's_density_of_states": 0.236, "work_function_eV": 5.27, "excess_energy_eV_per_atom": 0.161, "excess_energy_per_nominal_surface_J_m2": 1.53}, "PBEsol": {"lengths_scaled_by": 0.9962, "ballistic_conductance_along": {"[11-1]": {"in_quanta_of_2e2_over_h_per_nm_of_width": 12.7, "per_area_of_the_cross_section_per_fOhm_m2": 0.54, "the_bulk's_per_fOhm_m2": 0.813, "over_the_bulk's": 0.664, "quanta_with_the_chemical_potential_shifted_by_eV": {"-0.2": 11.9, "-0.1": 12.4, "+0.1": 13.2, "+0.2": 13.4}, "conductivity_over_the_bulk's_if_all_states_had_one_lifetime": 0.47}, "[1-10]": {"in_quanta_of_2e2_over_h_per_nm_of_width": 8.32, "per_area_of_the_cross_section_per_fOhm_m2": 0.353, "the_bulk's_per_fOhm_m2": 0.541, "over_the_bulk's": 0.652, "quanta_with_the_chemical_potential_shifted_by_eV": {"-0.2": 8.14, "-0.1": 8.21, "+0.1": 8.81, "+0.2": 9.48}, "conductivity_over_the_bulk's_if_all_states_had_one_lifetime": 0.395}}, "density_of_states_at_the_chemical_potential_per_eV_and_atom_of_the_conductor": 0.284, "the_bulk's_density_of_states": 0.248, "work_function_eV": 5.3, "excess_energy_eV_per_atom": 0.173, "excess_energy_per_nominal_surface_J_m2": 1.66}, "RPBE": {"lengths_scaled_by": 1.0118, "ballistic_conductance_along": {"[11-1]": {"in_quanta_of_2e2_over_h_per_nm_of_width": 11.9, "per_area_of_the_cross_section_per_fOhm_m2": 0.498, "the_bulk's_per_fOhm_m2": 0.784, "over_the_bulk's": 0.634, "quanta_with_the_chemical_potential_shifted_by_eV": {"-0.2": 11.7, "-0.1": 11.8, "+0.1": 13.6, "+0.2": 13.6}, "conductivity_over_the_bulk's_if_all_states_had_one_lifetime": 0.447}, "[1-10]": {"in_quanta_of_2e2_over_h_per_nm_of_width": 8.49, "per_area_of_the_cross_section_per_fOhm_m2": 0.354, "the_bulk's_per_fOhm_m2": 0.533, "over_the_bulk's": 0.665, "quanta_with_the_chemical_potential_shifted_by_eV": {"-0.2": 7.78, "-0.1": 8.39, "+0.1": 9.14, "+0.2": 9.2}, "conductivity_over_the_bulk's_if_all_states_had_one_lifetime": 0.407}}, "density_of_states_at_the_chemical_potential_per_eV_and_atom_of_the_conductor": 0.293, "the_bulk's_density_of_states": 0.258, "work_function_eV": 5.06, "excess_energy_eV_per_atom": 0.126, "excess_energy_per_nominal_surface_J_m2": 1.17}, "PBEsol+SOC": {"lengths_scaled_by": 0.9962, "ballistic_conductance_along": {"[11-1]": {"in_quanta_of_2e2_over_h_per_nm_of_width": 11.7, "per_area_of_the_cross_section_per_fOhm_m2": 0.495, "the_bulk's_per_fOhm_m2": 0.757, "over_the_bulk's": 0.654, "quanta_with_the_chemical_potential_shifted_by_eV": {"-0.2": 10.5, "-0.1": 11.4, "+0.1": 11.9, "+0.2": 11.6}, "conductivity_over_the_bulk's_if_all_states_had_one_lifetime": 0.426}, "[1-10]": {"in_quanta_of_2e2_over_h_per_nm_of_width": 7.52, "per_area_of_the_cross_section_per_fOhm_m2": 0.319, "the_bulk's_per_fOhm_m2": 0.515, "over_the_bulk's": 0.619, "quanta_with_the_chemical_potential_shifted_by_eV": {"-0.2": 7.17, "-0.1": 7.47, "+0.1": 7.77, "+0.2": 8.15}, "conductivity_over_the_bulk's_if_all_states_had_one_lifetime": 0.329}}, "density_of_states_at_the_chemical_potential_per_eV_and_atom_of_the_conductor": 0.322, "the_bulk's_density_of_states": 0.263}}, "agreement_on_the_conductance_per_area": {"[11-1]": {"range_across_methods_as_percent_of_their_mean": 9, "it_is": "below the bulk's in every method"}, "[1-10]": {"range_across_methods_as_percent_of_their_mean": 10, "it_is": "below the bulk's in every method"}}, "inside_the_film": {"about": "In r²SCAN. The shares of the conductance along [11-1] weigh each state by its projections on the atoms' spheres, which favour d orbitals.", "layers": 9, "spacings_of_the_top_layers_in_the_bulk_and_here_A": [[2.037, 1.98], [2.037, 2.017], [2.037, 2.033]], "percent_of_the_conductance_by_layer_from_the_top": [["Pt2Si", 12.7], ["Pt2Si", 10.1], ["Pt2Si", 10.5], ["Pt2Si", 10.9], ["Pt2Si", 11.7], ["Pt2Si", 10.9], ["Pt2Si", 10.5], ["Pt2Si", 10.1], ["Pt2Si", 12.7]]}, "structure_in_r²SCAN": {"repeat_A": [[4.0832, 0.0, 0.0], [0.0, 5.5815, 0.0]], "currents'_directions": {"[11-1]": [1.0, 0.0, 0.0], "[1-10]": [0.0, 1.0, 0.0]}, "atoms_A": [["Pt", 2.866, 1.348, 7.622], ["Pt", 2.866, 4.234, 7.622], ["Si", 0.825, 0.0, 7.511], ["Pt", 0.801, 4.178, 9.582], ["Pt", 0.801, 1.403, 9.582], ["Si", 2.84, 2.791, 9.529], ["Pt", 2.789, 1.398, 11.586], ["Pt", 2.789, 4.183, 11.586], ["Si", 0.748, 0.0, 11.574], ["Pt", 0.661, 4.186, 13.612], ["Pt", 0.661, 1.396, 13.612], ["Si", 2.703, 2.791, 13.62], ["Pt", 2.578, 1.395, 15.65], ["Pt", 2.578, 4.186, 15.65], ["Si", 0.537, 0.0, 15.65], ["Pt", 0.413, 4.186, 17.688], ["Pt", 0.413, 1.396, 17.688], ["Si", 2.454, 2.791, 17.68], ["Pt", 2.368, 1.398, 19.714], ["Pt", 2.368, 4.183, 19.714], ["Si", 0.326, 0.0, 19.726], ["Pt", 0.273, 4.178, 21.718], ["Pt", 0.273, 1.403, 21.718], ["Si", 2.317, 2.791, 21.771], ["Pt", 2.291, 1.348, 23.678], ["Pt", 2.291, 4.234, 23.678], ["Si", 0.249, 0.0, 23.789]]}, "run_times": ["r²SCAN relaxation of a bulk crystal, in VASP, 2 runs (3 atoms): 96 to 104 s each on 16 vCPUs (AMD EPYC, Intel Xeon).", "r²SCAN bands of a bulk crystal, in VASP (3 atoms): 668 s on 32 vCPUs (AMD EPYC).", "PBEsol relaxation of a bulk crystal, in VASP, 2 runs (3 atoms): 15 to 35 s each on 16 vCPUs (AMD EPYC).", "PBEsol bands of a bulk crystal, in VASP (3 atoms): 210 s on 32 vCPUs (AMD EPYC).", "RPBE relaxation of a bulk crystal, in VASP, 2 runs (3 atoms): 19 to 112 s each on 16 vCPUs (AMD EPYC, Intel Xeon).", "RPBE bands of a bulk crystal, in VASP (3 atoms): 232 s on 32 vCPUs (Intel Xeon).", "PBEsol bands with spin–orbit coupling of a bulk crystal, in VASP (3 atoms): 2,504 s on 32 vCPUs (AMD EPYC).", "PBEsol relaxation of a film, in VASP, 2 runs (27 atoms): 1,531 to 1,761 s each on 32 vCPUs (AMD EPYC, Intel Xeon).", "r²SCAN relaxation of a film, in VASP (27 atoms): 1,415 s on 32 vCPUs (AMD EPYC).", "r²SCAN single point of a film, in VASP, 2 runs (27 atoms): 1,224 to 1,487 s each on 32 vCPUs (AMD EPYC).", "r²SCAN bands of a film, in VASP (27 atoms): 3,111 s on 32 vCPUs (AMD EPYC).", "r²SCAN single point of a bulk crystal, in VASP (3 atoms): 472 s on 16 vCPUs (AMD EPYC).", "PBEsol bands of a film, in VASP (27 atoms): 1,217 s on 32 vCPUs (AMD EPYC).", "PBEsol single point of a bulk crystal, in VASP (3 atoms): 155 s on 16 vCPUs (AMD EPYC).", "RPBE bands of a film, in VASP (27 atoms): 1,361 s on 32 vCPUs (AMD EPYC).", "RPBE single point of a bulk crystal, in VASP (3 atoms): 181 s on 16 vCPUs (AMD EPYC).", "PBEsol bands with spin–orbit coupling of a film, in VASP (27 atoms): 4,436 s on 32 vCPUs (AMD EPYC)."]}